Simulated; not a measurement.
{"formula": "Co2MnGa", "space_group": "Fm-3m", "property": "dilute substitutional solute", "of": {"solute": "Au"}, "method": {"name": "r²SCAN supercell, relaxed in a fixed cell and corrected for its strain", "program": "dft", "known_error": "In pure non-magnetic metals, plain r²SCAN missed 22 measured heats of solution by 0.13 eV on average and up to 0.5, 32 changes of volume by 0.6 Å³ and up to 3.8, with transition metals' the worst, and 18 bindings with a vacancy by 0.07 eV and up to 0.2, and all three heats at saturation were 0.3 to 0.7 eV too high; no compound was checked; no magnet was checked in this functional."}, "notes": ["One atom of Au took the place of one of Co or Mn or Ga in a ferromagnetic supercell of 64 atoms that repeats every 9.8 Å, and the atoms were relaxed in the fixed cell. Each of three unlike sites was calculated.", "The remaining notes are on the crystal's structure and ground state.", "r²SCAN puts the magnetic metals Cr, Fe and Co too low in energy beside many of their compounds, so one that has been made can seem unstable, most of all where that element is among its competing phases.", "r²SCAN can give a metal moments that are too large, or that the real one lacks, and can choose the wrong order."], "values": {"replaces": "Co", "heat_of_solution_from_its_element_eV": 0.01, "chemical_potential_of_the_replaced_atom_for_that_heat_from_its_element_eV": -0.13, "heat_of_solution_at_saturation_eV": 0.36, "change_of_volume_Å3_per_solute_atom": 11.0}, "structure": {"cell": {"a": 5.677}, "sites": [["Co", "8c", 0.25, 0.25, 0.25], ["Mn", "4a", 0, 0, 0], ["Ga", "4b", 0.5, 0.5, 0.5]], "relaxed_in": "r²SCAN", "starting_structure": "a calculated one from the Materials Project"}, "ground_state": {"method": "r²SCAN", "program": "dft", "energy_above_hull_meV_per_atom": 1, "magnetic_order": "ferromagnetic"}, "notes_on_the_results": {"notes": ["Its heat of solution on Co is 0.01 eV, counted from fcc Au (space group Fm-3m). That is for the growth of the host that favours the solute most, with a chemical potential, counted from the element at 0 K, of −0.13 eV for Co, in equilibrium with solid Mn₄Co₁₁Ga₅ (structure by analogy), solid Mn₂CoGa from our own calculations and solid Mn₂Co₅Ga₃ (structure by analogy). The heat would be 1.08 eV on Mn and 1.47 eV on Ga, in the growth that favours each. So those differences needn't be site preferences. The Au prefers the site of Co to that of Mn by 1.07 eV where the host is grown poorest in Co or Mn or Ga. At saturation the heat on Co is 0.36 eV, with chemical potentials, counted from the elements at 0 K, of −0.35 eV for Au and −0.13 eV for Co, in equilibrium with solid Mn₄Co₁₁Ga₅ (structure by analogy), solid Mn₂CoGa from our own calculations, solid Mn₂Au from the Materials Project and solid Mn₂Co₅Ga₃ (structure by analogy). That heat depends on how stable solid Mn₄Co₁₁Ga₅, solid Mn₂CoGa and solid Mn₂Co₅Ga₃ really are, for which only a predicted structure was used. The higher the heat at saturation, the less dissolves.", "With the Au on Co, relaxing moves the nearest atoms: 4 Mn by 0.11 Å outwards; 4 Ga by 0.11 Å outwards; 6 Co by under 0.01 Å. The Au stays on the site, and as nearest neighbours has 4 Ga at 2.56 Å, 4 Mn at 2.57 Å and 6 Co at 2.84 Å. By the cell's stress and the host's bulk modulus, each atom of Au would swell the crystal by 11.0 Å³, or 96% of a mean atom's volume. For the fixed cell's strain, 0.06 eV has been taken off its energy there. For a large misfit, larger cells changed the heats by up to 0.2 eV in our three tests, and may change them by more. The Au has next to no moment. It changes the crystal's net moment by +0.74 μB.", "On Mn the Au would change the volume by +8.7 Å³, has next to no moment, and has 8 Co at 2.49 Å and 6 Ga at 2.89 Å. On Ga it would change the volume by +8.5 Å³, has a moment of 0.18 μB along the host's, and has 8 Co at 2.51 Å and 6 Mn at 2.86 Å.", "No site between the atoms was calculated. Each cell was relaxed again after the Au had been pushed 0.3 Å off its place, so that no symmetry could hold it. That gained no more than 0.02 eV. A lower form may still have been missed. Zero-point motion and the entropy of vibrations are left out."]}, "run_times": {"this_property": ["Choice of a supercell: 3 s on 16 vCPUs (AMD EPYC).", "r²SCAN single point (4 atoms, 3,456 k-points, spin-polarised): 11 s on 4 vCPUs (AMD EPYC).", "r²SCAN single point, 2 runs (4 atoms, 3,456 k-points, spin-polarised): 10 to 11 s each on 4 vCPUs (AMD EPYC).", "r²SCAN single point, 3 runs (64 atoms, 6×6×6 k-mesh, spin-polarised): 80 s to 2.2 min each on 16 vCPUs (AMD EPYC), summing to 5.0 min.", "r²SCAN relaxation in a fixed cell, 9 runs (64 atoms, 3×3×3 k-mesh, spin-polarised): from 33 s (4 steps) to 4.9 min (5 steps) on 16 vCPUs (AMD EPYC), summing to 18 min.", "Together these used 6.2 vCPU-hours.", "Its runs, timed or not, include those on the perfect crystal, but not any shared ones behind its elements' energies and its competing phases."]}}